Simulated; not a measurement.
{"material": "amorphous SiO₂/largely crystalline HfO₂ with an oxide layer of 75% Ba and 25% Gd", "family": "dipole layers between amorphous silica and largely crystalline hafnia", "design": {"dopant": "Gd", "codopant": "Ba", "share": 75}, "added_cations_1e14_per_cm2": {"Ba": 5.44, "Gd": 1.81}, "method": "Learned potentials made this structure. NEP89 quenched the two films, and PET-MAD relaxed them, and then, with every mass set to 25 u, melted the middle of the stack at 5000 K, held it at 3200 K for 4.5 ps, cooled it to 1400 K in 9 ps and then to 100 K, and relaxed it. r²SCAN in VASP at 420 eV (PAW, Γ point, dipole correction) then relaxed it for up to 12 steps, towards 0.12 eV/Å. Atoms tagged 0 stayed where the potentials put them, and those tagged 2 moved as one body. A threshold shift is the vacuum step of a blank, which is the same stack with a layer of HfO₂, less this stack's. The learned potential is poor for open 4f shells, so it melted Y in place of Gd, and only the DFT relaxation tells the two apart. There Gd is trivalent, with its 4f electrons held in the core, so their levels are left out of the gap. Our DFT code has no PAW file of Eu, Gd or Yb with 4f in the core, so VASP calculated these cells. The undoped ones are our DFT code's.", "check_against_measurements": "This method missed its check: for six elements, differences between mean shifts were 0.32 V off, where 0.25 was allowed and predicting no change gives 0.44. That supports a large change's direction, and not its size. The other quantities are unchecked. No measured shift was compared for Ba. Measured with Gd alone, in other stacks: about −0.35 V from a cap of unknown dose, though +0.11 V without the gate's silicon overlayer (Caraveo-Frescas et al., Applied Physics Letters, 2012).", "limits": "There is no silicon channel, gate metal or fixed charge, and the layer was put at the interface by hand. The potentials have no explicit long-range electrostatics. PET-MAD's energies favour large dipoles more than r²SCAN's do, so it probably exaggerates differences between layers. The slab's free faces can set its gap. The melt's height is fixed by an assumed volume for each oxide, which the added thickness mostly repeats.", "note": "This is one small glass. Its step scatters from glass to glass by 0.6 to 1.2 V, depending on the layer, so only the mean of many is a prediction. A state's shares are of its weight inside VASP's PAW spheres, and another division would give other shares.", "zero_of_the_shifts": "The blank only adds HfO₂ to HfO₂, which should shift nothing, yet its vacuum step lies 0.26 ± 0.05 V from that of the stack with no layer, for an unknown cause. So the zero of these shifts is unsure by about that much, and those from the blank were mostly more negative than the measured ones.", "threshold_shift_of_all_cells_V": {"mean": -1.005, "standard_error": 0.079, "cells": 126, "mean_from_the_stack_with_no_layer": -0.74}, "r2SCAN": {"vacuum_step_hafnia_less_silica_eV": -0.813, "slab_gap_eV": 4.396, "highest_filled_state_shares": {"O": 0.9, "Si": 0.0, "Hf": 0.05, "Ba": 0.04, "Gd": 0.0}, "lowest_empty_state_shares": {"O": 0.15, "Si": 0.0, "Hf": 0.85, "Ba": 0.0, "Gd": 0.0}, "threshold_shift_V": -0.736, "largest_force_left_eV_per_angstrom": 1.275, "dopants": {"Ba": {"effective_coordination_number": 5.28, "oxygen_bond_angstrom": 2.651, "share_of_its_oxygens_on_Si": 0.73, "share_of_its_oxygens_on_Hf": 0.27}, "Gd": {"effective_coordination_number": 5.29, "oxygen_bond_angstrom": 2.304, "share_of_its_oxygens_on_Si": 0.5, "share_of_its_oxygens_on_Hf": 0.6}}, "Si_O_Si_bridges": 41, "oxygens_on_one_Si": 14, "O_O_bonds": 0}, "structure_from_the_learned_potentials": {"cell_angstrom": [10.5, 10.5, 30.0], "elements": "O O Si O O O O O O O Si O O O Si Si O O Si Si O O Si Si O O Si O Si Si O Si Si Si Si Si O Si Si O Si O Si O O O O O Si O O O O O O Si O O O O O O O Si O O Si O O O O O Hf O O Hf O O O O O Hf Hf Hf O Hf O O O O Hf O O O Hf O O Hf Hf O O O O O O O Hf O O O Hf Hf Hf O O O O O O O O Hf O O O Hf Hf Hf O Hf O Hf O O Hf O O O O Hf Hf Hf O O O O O O Ba O O Ba O Ba Gd Ba O Ba Ba Gd O", "tags": "01011101001011010000100101111100011100000000010100001111011111011111100021121221221111222221221111221121121221112112212122112112122221121122122111111111111111111", "positions_angstrom": [[8.918, 8.432, 8.569], [3.369, 10.244, 12.868], [9.775, 1.052, 7.336], [7.896, 9.912, 10.438], [7.255, 9.724, 15.755], [5.828, 0.564, 11.453], [4.837, 8.443, 8.167], [0.128, 7.486, 13.485], [6.283, 1.078, 8.783], [0.777, 1.049, 6.748], [7.095, 0.861, 16.172], [5.702, 6.305, 5.739], [0.573, 0.486, 11.391], [4.698, 6.592, 10.076], [7.134, 6.383, 6.611], [3.098, 10.206, 14.58], [3.78, 4.45, 5.484], [2.109, 9.531, 5.623], [1.842, 8.138, 6.465], [5.511, 2.351, 8.137], [4.25, 9.282, 15.237], [2.535, 3.349, 7.438], [4.111, 5.93, 6.135], [8.684, 3.48, 10.627], [6.579, 3.515, 7.915], [1.563, 9.971, 14.897], [0.39, 1.487, 10.196], [3.395, 5.58, 12.154], [0.591, 7.412, 11.985], [8.656, 8.437, 10.171], [4.159, 5.885, 7.759], [8.142, 3.76, 7.637], [2.794, 3.078, 9.007], [3.094, 2.489, 16.093], [2.096, 4.755, 11.49], [7.547, 6.109, 12.077], [8.94, 2.442, 7.036], [2.239, 0.499, 6.321], [9.228, 8.556, 6.979], [8.087, 7.658, 6.209], [5.133, 6.892, 8.602], [8.111, 5.044, 6.612], [3.501, 2.99, 6.173], [4.367, 2.756, 9.206], [4.866, 2.257, 6.663], [10.16, 2.852, 10.883], [2.849, 6.98, 5.816], [7.651, 7.296, 10.879], [3.508, 9.333, 8.497], [3.264, 0.193, 7.603], [6.653, 6.576, 8.153], [2.259, 8.384, 8.034], [10.036, 8.15, 10.941], [0.878, 5.837, 11.504], [2.095, 3.408, 12.36], [3.301, 9.1, 11.67], [0.204, 7.961, 6.521], [2.482, 4.386, 9.933], [7.654, 2.206, 10.733], [5.937, 5.643, 12.106], [4.547, 8.05, 12.136], [3.366, 1.367, 14.884], [8.663, 4.085, 9.148], [6.918, 0.774, 10.307], [3.512, 9.622, 10.123], [8.306, 4.685, 11.672], [4.624, 6.473, 11.654], [1.819, 1.91, 9.525], [4.395, 3.456, 16.29], [9.102, 10.183, 6.726], [2.8, 1.732, 5.391], [9.939, 0.973, 8.955], [10.354, 8.0, 24.183], [6.919, 10.205, 18.983], [8.646, 2.586, 20.712], [6.854, 2.752, 24.185], [1.625, 10.426, 20.911], [1.607, 4.045, 24.557], [3.354, 1.276, 22.795], [10.348, 5.047, 19.053], [10.352, 9.251, 22.599], [3.354, 2.75, 24.183], [5.302, 1.0, 19.124], [10.306, 8.97, 20.451], [1.422, 6.231, 17.103], [8.56, 6.343, 19.032], [8.604, 1.606, 24.609], [3.354, 6.527, 22.797], [6.855, 6.526, 22.797], [8.602, 9.295, 24.557], [8.604, 5.414, 23.084], [3.439, 10.455, 18.996], [10.355, 6.529, 22.793], [1.603, 1.604, 24.607], [1.566, 1.049, 19.126], [3.35, 5.025, 18.793], [10.424, 10.319, 18.905], [10.351, 3.696, 20.505], [3.354, 8.001, 24.184], [5.104, 1.604, 24.609], [1.618, 5.18, 20.919], [8.659, 5.95, 17.077], [10.354, 1.278, 22.797], [6.973, 1.861, 14.923], [6.764, 7.638, 18.762], [5.105, 6.854, 24.609], [5.107, 6.426, 19.177], [6.853, 9.25, 22.6], [10.353, 4.002, 22.603], [5.177, 10.41, 20.922], [6.886, 8.917, 20.519], [8.642, 1.133, 19.17], [6.855, 7.999, 24.184], [5.106, 7.856, 20.686], [3.35, 7.607, 18.904], [5.1, 4.045, 24.558], [8.601, 4.046, 24.559], [4.82, 2.629, 20.259], [6.854, 1.277, 22.797], [8.543, 5.095, 20.867], [8.606, 6.854, 24.609], [5.104, 0.164, 23.084], [8.639, 10.375, 20.907], [2.466, 1.856, 17.464], [3.354, 4.001, 22.599], [3.332, 3.932, 20.519], [6.871, 3.74, 20.453], [1.603, 0.165, 23.082], [5.079, 5.149, 20.92], [5.104, 5.415, 23.085], [5.103, 9.295, 24.557], [8.603, 0.166, 23.084], [6.854, 4.0, 22.601], [1.572, 7.916, 20.662], [3.345, 9.01, 20.471], [1.602, 9.295, 24.555], [1.779, 2.626, 20.404], [6.758, 5.052, 18.929], [3.354, 9.249, 22.6], [10.354, 2.75, 24.185], [1.5, 6.48, 19.147], [1.603, 5.415, 23.085], [1.603, 6.854, 24.609], [5.057, 6.563, 16.971], [7.74, 6.733, 13.522], [2.002, 8.198, 11.717], [5.644, 0.719, 17.066], [1.987, 3.592, 15.58], [6.775, 4.679, 15.985], [8.404, 1.254, 17.093], [10.349, 2.335, 18.87], [10.291, 8.09, 15.791], [8.574, 7.815, 20.639], [6.76, 9.28, 13.196], [5.627, 8.871, 16.901], [10.295, 3.887, 16.822], [6.916, 2.294, 19.016], [0.611, 1.678, 13.458], [4.618, 2.473, 12.582], [3.251, 5.379, 16.545], [10.29, 7.604, 18.85]]}, "structure_after_r2SCAN": {"cell_angstrom": [10.5, 10.5, 30.0], "elements": "O O Si O O O O O O O Si O O O Si Si O O Si Si O O Si Si O O Si O Si Si O Si Si Si Si Si O Si Si O Si O Si O O O O O Si O O O O O O Si O O O O O O O Si O O Si O O O O O Hf O O Hf O O O O O Hf Hf Hf O Hf O O O O Hf O O O Hf O O Hf Hf O O O O O O O Hf O O O Hf Hf Hf O O O O O O O O Hf O O O Hf Hf Hf O Hf O Hf O O Hf O O O O Hf Hf Hf O O O O O O Ba O O Ba O Ba Gd Ba O Ba Ba Gd O", "tags": "01011101001011010000100101111100011100000000010100001111011111011111100021121221221111222221221111221121121221112112212122112112122221121122122111111111111111111", "positions_angstrom": [[8.918, 8.432, 8.569], [3.283, 10.528, 12.643], [9.775, 1.052, 7.336], [7.872, 9.891, 10.407], [7.758, 10.361, 14.894], [5.815, 0.576, 11.426], [4.837, 8.443, 8.167], [0.44, 7.462, 13.544], [6.283, 1.078, 8.783], [0.777, 1.049, 6.748], [7.689, 1.512, 15.157], [5.702, 6.305, 5.739], [0.485, 0.508, 11.446], [4.72, 6.605, 10.086], [7.134, 6.383, 6.611], [3.433, 10.822, 14.281], [3.78, 4.45, 5.484], [2.109, 9.531, 5.623], [1.842, 8.138, 6.465], [5.511, 2.351, 8.137], [4.597, 9.82, 14.744], [2.535, 3.349, 7.438], [4.111, 5.93, 6.135], [8.67, 3.42, 10.591], [6.579, 3.515, 7.915], [1.979, 10.804, 14.932], [0.384, 1.476, 10.214], [3.382, 5.711, 12.152], [0.639, 7.464, 11.978], [8.661, 8.448, 10.155], [4.159, 5.885, 7.759], [8.142, 3.76, 7.637], [2.794, 3.078, 9.007], [3.921, 3.235, 15.482], [2.097, 4.838, 11.458], [7.59, 6.127, 11.917], [8.94, 2.442, 7.036], [2.239, 0.499, 6.321], [9.228, 8.556, 6.979], [8.087, 7.658, 6.209], [5.133, 6.892, 8.602], [8.111, 5.044, 6.612], [3.501, 2.99, 6.173], [4.367, 2.756, 9.206], [4.866, 2.257, 6.663], [10.156, 2.87, 10.86], [2.849, 6.98, 5.816], [7.621, 7.258, 10.7], [3.508, 9.333, 8.497], [3.264, 0.193, 7.603], [6.653, 6.576, 8.153], [2.259, 8.384, 8.034], [9.948, 8.181, 11.073], [0.884, 5.939, 11.403], [1.985, 3.594, 12.415], [3.23, 9.29, 11.608], [0.204, 7.961, 6.521], [2.522, 4.406, 9.929], [7.648, 2.163, 10.667], [5.936, 5.928, 12.22], [4.434, 8.194, 12.113], [3.907, 1.935, 14.436], [8.663, 4.085, 9.148], [6.895, 0.742, 10.28], [3.524, 9.704, 10.065], [8.112, 4.601, 11.575], [4.586, 6.63, 11.657], [1.81, 1.926, 9.548], [5.136, 4.244, 15.003], [9.102, 10.183, 6.726], [2.8, 1.732, 5.391], [9.939, 0.973, 8.955], [10.999, 8.847, 23.093], [7.391, 10.985, 17.881], [9.329, 3.423, 19.544], [7.499, 3.599, 23.095], [2.27, 11.282, 19.806], [2.252, 4.892, 23.467], [3.999, 2.124, 21.706], [10.996, 5.863, 17.933], [10.997, 10.098, 21.509], [3.999, 3.597, 23.093], [5.802, 1.909, 18.04], [10.952, 9.813, 19.406], [2.123, 7.18, 16.115], [9.206, 7.189, 18.172], [9.249, 2.453, 23.52], [3.999, 7.374, 21.708], [7.5, 7.374, 21.707], [9.247, 10.142, 23.467], [9.249, 6.261, 21.995], [4.145, 11.0, 17.874], [11.0, 7.376, 21.704], [2.248, 2.451, 23.518], [2.241, 1.842, 18.107], [4.045, 5.782, 17.746], [11.078, 11.099, 17.816], [11.046, 4.515, 19.36], [3.999, 8.848, 23.095], [5.748, 2.451, 23.519], [2.284, 5.975, 19.828], [9.212, 7.091, 16.221], [10.998, 2.125, 21.707], [7.648, 2.435, 13.853], [7.412, 8.406, 17.894], [5.75, 7.701, 23.519], [5.752, 7.173, 18.229], [7.498, 10.097, 21.511], [10.998, 4.848, 21.513], [5.782, 11.266, 19.86], [7.505, 9.79, 19.478], [9.328, 1.971, 18.051], [7.5, 8.846, 23.094], [5.756, 8.677, 19.701], [4.033, 8.316, 17.941], [5.745, 4.892, 23.468], [9.245, 4.894, 23.469], [5.581, 3.471, 19.361], [7.499, 2.124, 21.708], [9.228, 5.898, 19.854], [9.251, 7.701, 23.52], [5.749, 1.011, 21.994], [9.256, 11.236, 19.779], [4.018, 2.792, 17.114], [3.999, 4.848, 21.51], [3.989, 4.689, 19.436], [7.525, 4.475, 19.413], [2.248, 1.012, 21.992], [5.69, 5.958, 19.887], [5.749, 6.262, 21.995], [5.748, 10.142, 23.468], [9.247, 1.013, 21.994], [7.498, 4.846, 21.512], [2.221, 8.756, 19.623], [4.023, 9.754, 19.438], [2.247, 10.142, 23.466], [2.408, 3.412, 19.4], [7.43, 5.827, 17.965], [3.999, 10.096, 21.51], [10.999, 3.598, 23.095], [2.163, 7.29, 18.139], [2.248, 6.262, 21.995], [2.248, 7.701, 23.52], [5.75, 7.301, 16.089], [8.141, 6.667, 13.298], [1.947, 8.352, 11.585], [6.25, 1.603, 16.002], [2.604, 4.174, 15.332], [7.448, 5.273, 15.448], [9.07, 1.878, 15.983], [11.076, 3.099, 17.734], [10.508, 9.19, 15.431], [9.221, 8.699, 19.658], [6.826, 9.212, 12.862], [6.14, 9.669, 16.316], [10.906, 5.531, 15.208], [7.553, 3.074, 17.908], [0.54, 1.975, 13.46], [5.512, 3.022, 12.567], [3.924, 6.248, 15.464], [10.944, 8.406, 17.914]]}, "run_times": ["melt and quench of 2 cells with the learned potential PET-MAD, 64 runs (161 atoms): 1,948 to 7,378 s each on 4 vCPUs (AMD EPYC, Intel Xeon).", "r²SCAN relaxation in VASP, 126 runs (161 atoms): 1,208 to 7,001 s each on 16 vCPUs (AMD EPYC, Intel Xeon).", "HSE06 single point in VASP, 4 runs (161 atoms): 1,937 to 2,268 s each on 16 vCPUs (AMD EPYC)."]}